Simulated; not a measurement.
{"formula": "Ba2HfVS6", "space_group": "Fm-3m", "property": "Bader charges", "method": {"name": "r²SCAN, with Bader's analysis of the density", "program": "our DFT code", "known_error": "In our tests on over 100 crystals, our DFT code's and VASP's mean charges of an element differed by 0.01 e in the median, and by about 0.3 e at most, in perchlorates, where our DFT code's match a calculation with all the electrons."}, "notes": ["A Bader charge is not an oxidation state: in a salt it's usually smaller, and in an alloy it also counts how the atoms share the space.", "Our own script averages the atoms' charges, and gives any maximum of the density on a bond between two like atoms of a non-metal or metalloid to those atoms.", "Electrons between the atoms, as in an electride, count as an atom's unless the density has a maximum there.", "The values leave out spin–orbit coupling.", "The remaining notes are on the crystal's structure and ground state.", "Without a U, r²SCAN can turn an insulating sulfide or selenide with moments into a metal, as r²SCAN did GaV₄S₈ in our tests, though most such metals had no gap in HSE06 either.", "r²SCAN can give a metal moments that are too large, or that the real one lacks, and can choose the wrong order."], "caution": "The crystal's structure or ground state is in some doubt; see the notes after the results.", "values": {"mean_charges_e": {"Ba": 1.55, "Hf": 2.22, "V": 1.66, "S": -1.16}, "mean_basin_volumes_Å3": {"Ba": 26.1, "Hf": 11.8, "V": 8.9, "S": 26.2}}, "structure": {"cell": {"a": 9.733}, "sites": [["Ba", "8c", 0.25, 0.25, 0.25], ["Hf", "4a", 0, 0, 0], ["V", "4b", 0.5, 0.5, 0.5], ["S", "24e", 0.2561, 0, 0]], "relaxed_in": "r²SCAN", "starting_structure": "a calculated one from the Alexandria database"}, "ground_state": {"method": "r²SCAN", "program": "our DFT code", "energy_above_hull_meV_per_atom": 99, "magnetic_order": "ferromagnetic"}, "notes_on_the_results": {"notes": ["The remaining notes are on the crystal's structure and ground state.", "The V ions lie on a symmetry axis and, by a rough count from the net moment, may have their d level partly filled. Uniform strains that split it led to no clearly lower state, but no run started from a Jahn–Teller distortion that alternates from ion to ion. So r²SCAN could have missed a gap that needs such a distortion, or an order of the orbitals or charges."]}, "run_times": {"this_property": ["Our DFT code, r²SCAN single point with Bader charges (10 atoms, 8×8×8 k-mesh, spin-polarised): 62 s on 4 vCPUs (Intel Xeon)."]}}